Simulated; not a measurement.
{"film": "Ir", "face": "Ir(211)", "precursor": "Ir(EtCp)(cod)", "co_reactants": ["NH3"], "abbreviations": {"EtCpH": "1-ethylcyclopentadiene, C7H10", "EtCp": "ethylcyclopentadienyl, C7H9", "cod": "1,5-cyclooctadiene, C8H12"}, "about": "A calculated cycle of thermal atomic layer deposition (ALD), in growth on one face of the film itself, so it says nothing of nucleation on another material. Its values are calculated, and use a measurement only where they say so. The precursor and the process may never have been tried, and volatility wasn't calculated. * marks an adsorbed species, (g) a gas and (s) a solid. Formulas show which atoms are joined, and no multiple bonds.", "caveat": "In rev-vdW-DF2's tests of this slab with Cl, CO and an adatom, a finer k-mesh than the energies' moved an energy of adsorption by up to 0.008 eV (0.4%), a wider cell (where the site was the same) by 0.009 eV (0.5%), and more held layers by 0.02 eV (1.2%), where the percentages are of those energies' mean size.", "series": ["Thermal ALD on Ir(211) with NH3, in which the metal's precursor changes", "Thermal ALD on Ir(211) from Ir(EtCp)(cod), in which the co-reactant changes", "Thermal ALD from Ir(EtCp)(cod) and NH3, in which the film or its face changes"], "conditions": "Ir(EtCp)(cod) at 10 Pa for 2 s, then NH3 at 100 Pa for 10 s, each followed by 5 s in vacuum.", "method": {"slab": "The slab was cut from the crystal at rev-vdW-DF2's lattice (a = 3.859 Å), and is 8.5 Å thick, with its lowest 50% of atoms held. It has (111) terraces three atoms wide, between (100) steps.", "dft": "Plane-wave PAW DFT in our DFT code. Each adsorbed fragment and each step was calculated alone on a slab about 11 to 14 Å wide. Learned potentials proposed poses and paths, and rev-vdW-DF2 gave the structures and the adsorbates' harmonic vibrations. r²SCAN+rVV10, optB88-vdW and RPBE are single points on those. optB88-vdW is close kin to rev-vdW-DF2, so their agreement shows little. RPBE has no dispersion, and can leave a molecule unbound on those structures, which acts as a false barrier to its landing, so its kinetics means little for bulky precursors.", "network": "The steps were listed by rule: the loss of each ligand, the scissions of small fragments, chosen transfers of H and of ligands, and the ways to volatile products. A step outside that list may be faster. A metal complex or silane that any of our cycles doses is taken only in the pose in which it lands, even where a step makes it on the face. Some have a form that is lower by 0.2 to about 2 eV, so such a step can be far too slow. A larger ligand breaks down only by the one or two routes that a rough search with the learned potential PET-MAD found easiest, and takes H in one order. That choice matters: for one Ru precursor, adding other cycles' carbon fragments cut the growth 7 to 600 times, and the precursor's own deposition thousands of times.", "rates": "Harmonic transition-state theory, on the adsorbates' own modes less a saddle's lowest, with those under 50 cm⁻¹ raised to that, and ideal gases with their full entropy. There's no tunnelling, and equivalent paths count once. Diffusion and a molecule's landing in its adsorbed state are assumed to have no barrier. An atom joins or leaves a solid, with no barrier, as a bare adatom. On a flat face a lone one usually lies well above the solid, so the last ligand may leave more easily at a real step or island. A metal atom can also do so with one of the face's O, as at a kink, and in a further run with one halogen. Either can give etching, which may or may not be real. Where DFT's layers of a compound film's own elements, or of Al or Zn, gather into islands, atoms also pass straight between those and the solids, which can speed etching as well as growth, though a step's values are a lone adatom's. Other atoms first have to leave theirs.", "simulation": "Our own mean-field rate equations, with 15 sites a nm² and nothing fitted to measurements, ran from the clean face for up to 100 cycles. Residues can go on building up for thousands, so even a growth that isn't marked as still changing may later fall, or stop. By-products never return, one with a metal, Si or B but no C or H leaves no faster than its vapour pressure in that functional allows (where it isn't also a reactant, and the calculated solids and 100 Pa of O2 can make it up; RPBE's is often many powers of ten above the others', and can give false etching), and the face keeps its structure. In a cycle, residues stay on top and block the face, and a solid that their chemical potentials favour is only noted. The precursor was also run by itself, on the steps that all its cycles on this face share, and once more with its metal's carbides, nitrides, oxides and phosphides free to grow and one atomic layer of the film within reach. Any carbon of its own can also become graphite, with no barrier, in a third such run, and in no other. In those three its own O, and its N except on a nitride, are crowded as its other fragments are. No other solid has a surface of its own, so the model can miss the growth of an oxide that ends a real window. The cycles ended sooner only where they repeated exactly, or were very slow to integrate. Any others are marked as still changing if their deposit varied by over 5% plus 0.005 atoms a nm² in the last 30, unless they swing. A swing's mean can depend on the time steps. Bare foreign adatoms that are under 1e-20 a site name no solid, unless the face also holds islands of them, or bare carbon chains.", "crowding": "A fragment's binding weakens as in DFT's layers of it, or of one with the same two or more atoms other than H, and steeply beyond the densest, which a small cell can make too sharp for a large ligand. Any other, and NH3, is raised by the layer's spreading pressure times its van der Waals footprint, and if it's volatile by at most its binding. Any attraction in DFT's layers is left out, unless single atoms gather into islands. A gas with a calculated vapour pressure counts as volatile above 1e-4 Pa, a sharp switch that can itself start or stop the growth. Only this cycle's own layers lend their curves, so another cycle on this face may crowd the same fragment differently. A molecule that may lie on top of the layer takes almost no room, so one that evaporates slowly can pile up past a layer. A metal complex's saddle is raised as its reactants are, and any other by the mean of its two sides. There are no hydrogen bonds between unlike species, so NH3 and H2O are hindered too much. In 5678 of our rev-vdW-DF2 calculations of a fragment or a saddle in a layer of another, made after this rule was chosen, the mean rise was 0.52 eV, and 0.80 eV by this rule, whose mean error was 0.50 eV (77% of the rises' mean size). 40% of those layers were of O, CO, Cl or F, and 75% on pure metals. A full layer can jam, since a step's products need their whole size in it, which can give a false lack of growth. Growth can be very sensitive to those sizes: making one residue 7% smaller cut one cycle's a hundredfold, and giving fragments that differ only in H their own sizes, in place of one, moved some onsets by over 200 K, in several functionals alike. The model also assumes that H crowds only H, that bare metal atoms crowd only each other, that a co-reactant's own O, N, halogen, Si, B, Al or Zn species crowd only each other (but for O beside a halide or oxide precursor), and that all the rest crowd each other. In DFT's layers those groups do crowd each other. The assumption stands in for a real layer's defects and for reactions on top of it, so the groups' amounts can add up to more than a real face holds. One further run has a single group. Where a layer was calculated in two cells, and its lone fragment binds more strongly in the wider one than in the narrower, that gain is left out, as is any smaller repulsion."}, "checks_against_measurements": ["This model missed our pass mark against published processes (70% of each outcome right, and temperatures within 50 K, better than guessing their median and 75% in order). So did an earlier version, whose cases guided its changes. It ran at its own doses, on flat faces, and is fitted to no case, but wasn't built blind to any. Growth counted, self-limited or not, at any temperature that the paper tried, unless one foreign solid stayed favoured. The figures are rev-vdW-DF2's. Its new cases are too few for a pass. Of 6 processes that grew the metal, it grew it in 3, but all of those are just old cases with one more dose. In 6 that grew an oxide or a nitride, it grew no metal, but nothing else either. For 7 precursors, its temperatures of decomposition were a mean 219 K from the published ones (42% of the absolute temperature; +162 K with its sign), or 120 K (23%; +40 K) if their carbon can become graphite, against 85 K for guessing their median. Many of the published ones are only upper bounds, and one is disputed. On the old cases, which are no test of the changes, it grew the metal in 19 of the 24 that did (RPBE in 4, and rev-vdW-DF2 in 2 if every adsorbate crowds every other), and wrongly in 3 of the 11 that didn't. It was off by 78 K (16%; +58 K) in 18 lowest reported temperatures of growth, against 47 K for guessing, and by 267 K (50%; +255 K) in 8 of decomposition, or 126 K (24%; +37 K) with graphite, against 86 K. Temperatures outside 50 to 650 °C count as those ends, and without graphite 9 of the 15 precursors didn't decompose below 650 °C. Most of the processes that grew the metal burn the ligands of Ru, Rh or Ir, and none confirms the model's growth from a chloride, or of a silicide or an aluminide.", "Against the tabulated enthalpies of 26 whole reactions of 12 precursors (halides, carbonyls and RuO₄), for each molecule of precursor, the mean absolute error was 1.57 eV (47% of the mean size) in rev-vdW-DF2, 1.59 (47%) in r²SCAN+rVV10, 1.94 (57%) in optB88-vdW and 1.76 (52%) in RPBE. Every one was too far uphill in every method, so the methods' spread doesn't show this error. VASP repeated three of them in all but RPBE, and was a further 0.05 to 0.36 eV uphill (2% to 13% of the error). In rev-vdW-DF2, 93 differences between them of over 0.3 eV (5.1 on average) were 15% off, and 95% had the right sign. So rev-vdW-DF2 missed our pass mark (0.5 eV and 15%). For 3 that burn two precursors' ligands, the mean absolute error was 5.53 eV (8.9% of the mean size) in rev-vdW-DF2, 4.46 (7.1%) in r²SCAN+rVV10, 5.67 (9.1%) in optB88-vdW and 4.88 (7.8%) in RPBE. So rev-vdW-DF2 missed our pass mark (the same).", "Against 15 barriers of small molecules on Ru, Rh, Ir and NiAl, derived from measurements (three are those of functionals that match molecular beams, one of them RPBE), the mean absolute error was 0.41 eV (46% of the mean size) in rev-vdW-DF2, 0.50 (55%) in r²SCAN+rVV10, 0.35 (39%) in optB88-vdW and 0.16 (18%) in RPBE. On average rev-vdW-DF2 put the 7 from the gas 0.56 eV (77%) too low, the 5 splittings on the surface 0.29 eV (31%) too low and the 3 recombinations 0.28 eV (22%) too high. In rev-vdW-DF2, 29 differences between them of over 0.2 eV (0.87 on average) were 58% off, and 86% had the right sign. So rev-vdW-DF2 missed our pass mark (0.2 eV and 25%, with differences under 50% off and 85% right in sign). RPBE met it. Trends between faces are barely tested. No measured case had a halogen, a precursor or a large ligand, or was on Mo or a silicide.", "Against 9 binding energies of H, O and small molecules on Ru, Rh and Ir, derived from measurements, the mean absolute error was 0.33 eV (29% of the mean size) in rev-vdW-DF2, 0.49 (43%) in r²SCAN+rVV10, 0.33 (29%) in optB88-vdW and 0.29 (25%) in RPBE. In rev-vdW-DF2, all of them were too strong. RPBE's error is mostly that of NH₃ and two alkanes, which it binds too weakly or not at all. In rev-vdW-DF2, 7 differences between them of over 0.2 eV (0.61 on average) were 25% off, and 100% had the right sign. So rev-vdW-DF2 missed our pass mark (0.2 eV and 25%, with differences under 50% off and 85% right in sign). Trends between faces are barely tested. No measured case had a halogen, a precursor or a large ligand, or was on Mo or a compound."], "this_network": {"fragments": 89, "steps": {"with a saddle": 116, "with an estimated top": 1}, "layers": 13}, "how_steps_are_given": "Each functional's list is the reaction energy and the barrier (electronic, in eV), and log10 of the rate constant per second at 200, 300 and 400 °C. All are for the bare face, and count from reactants that lie apart, so crowding changes them. A rate is the constant times each reactant's coverage, and a landing's is for one site at its dose's pressure. The bonds and the prefactor are rev-vdW-DF2's, and the prefactor goes with the electronic barrier at 300 °C. The lists of fastest steps rank only scissions, chosen transfers and desorption, and not additions or most other reverse steps, which may be faster.", "cycle": {"simulation": "rev-vdW-DF2's at 375 °C", "outcome": "self-limited growth", "its last cycle's balance for each Ir atom, to two figures, without traces but with side reactions, which an endless supply of gas can make huge": "Ir(EtCp)(cod)(g) + 66000 NH3(g) → Ir(s) + 15 HCN(g) + 99000 H2(g) + 33000 N2(g)", "route": "One closed route along that cycle's net flows, for one unit of Ir. Others run beside it, so its net reaction needn't be the balance.", "net": {"reaction": "Ir(EtCp)(cod)(g) + 15 NH3(g) → Ir(s) + 15 HCN(g) + 51/2 H2(g)", "electronic energy, and free energy at 200, 300 and 400 °C with each gas at 1 bar, in eV": {"rev-vdW-DF2": [32.77, 10.9, 7.57, 4.18], "r²SCAN+rVV10": [36.51, 14.64, 11.31, 7.92], "optB88-vdW": [31.08, 9.21, 5.89, 2.49], "RPBE": [30.33, 8.46, 5.14, 1.74]}, "agreement": "The functionals agree on the sign at 300 °C, where they differ by up to 6.17 eV, or 83% of its mean size.", "by_other_methods": {"about": "Enthalpy at 298 K, partly from measurement. The gases and the solid's free atoms are in each method, in Gaussians, with rev-vdW-DF2's vibrations. The atoms condense by their elements' measured enthalpies of sublimation (CRC Handbook, 2000), and a compound forms from its elements in rev-vdW-DF2. It has no spin–orbit coupling, whose lowering of a heavy atom would put deposition further downhill. No rate or simulation uses it. Against the tabulated enthalpies of 12 reductions of gaseous halides and oxides by H₂, the mean absolute error was 0.46 eV (20% of the mean size) in ωB97M-V, 0.55 (23%) in ωB97M(2) and 0.35 (15%) in CCSD(T). So ωB97M-V missed our pass mark (0.5 eV and 15%). On the 26 reactions by which the slabs' methods were checked, the mean absolute error was 0.72 eV (21% of the mean size) in ωB97M-V, 0.85 (25%) in ωB97M(2) and 0.32 (9.4%) in CCSD(T). On the 3 that burn ligands, the mean absolute error was 1.68 eV (2.7% of the mean size) in ωB97M-V, 1.68 (2.7%) in ωB97M(2) and 0.32 (2.1%) in CCSD(T) (on the 1 that gave a value). No scored case had Rh or Ir.", "enthalpy_at_25_°C_eV": {"CCSD(T)": 26.19, "ωB97M-V": 28.14, "ωB97M(2)": 27.64}}}, "doses": [{"dose": "Ir(EtCp)(cod)", "sum": "Ir(EtCp)(cod)(g) → Ir(s) + 2 CCHCHC(C)C* + CHCHC* + 15/2 H2(g)", "steps": [{"step": "Ir(EtCp)(cod)(g) → Ir(EtCp)(cod)*", "rev-vdW-DF2": [-4.35, 0.0, 3.6, 3.6, 3.5], "r²SCAN+rVV10": [-5.14, 0.0, 3.6, 3.6, 3.5], "optB88-vdW": [-4.16, 0.0, 3.6, 3.6, 3.5], "RPBE": [-0.61, 0.0, 3.3, 2.0, 1.2]}, {"step": "Ir(EtCp)(cod)* → Ir(cyclo[CCH2CH2CHCHCH2CH2CH])(EtCp)* + H*", "rev-vdW-DF2": [-1.52, 0.26, 11.9, 12.2, 12.4], "r²SCAN+rVV10": [-1.72, 0.27, 11.7, 12.1, 12.3], "optB88-vdW": [-1.38, 0.3, 11.4, 11.8, 12.1], "RPBE": [-1.8, 0.0, 13.0, 13.1, 13.1], "bonds_at_the_saddle": "C–H 1.40 Å", "log10_prefactor": 14.4}, {"step": "Ir(cyclo[CCH2CH2CHCHCH2CH2CH])(EtCp)* → Ir(EtCp)* + cyclo[CCH2CH2CHCHCH2CH2CH]*", "rev-vdW-DF2": [-0.47, 0.21, 10.6, 11.0, 11.3], "r²SCAN+rVV10": [0.18, 11.0, 11.3, 11.6], "optB88-vdW": [-0.53, 0.24, 10.3, 10.8, 11.1], "RPBE": [-0.86, 0.22, 10.6, 11.0, 11.3], "bonds_at_the_saddle": "Ir–C 2.42 Å", "log10_prefactor": 12.9}, {"step": "cyclo[CCH2CH2CHCHCH2CH2CH]* → cyclo[CCH2CH2CCHCH2CH2CH]* + H*", "rev-vdW-DF2": [-0.38, 0.25, 11.1, 11.4, 11.6], "r²SCAN+rVV10": [-0.35, 0.33, 10.2, 10.7, 11.0], "optB88-vdW": [-0.34, 0.3, 10.6, 11.0, 11.3], "RPBE": [-0.25, 0.38, 9.7, 10.2, 10.6], "bonds_at_the_saddle": "C–H 1.55 Å", "log10_prefactor": 13.6}, {"step": "cyclo[CCH2CH2CCHCH2CH2CH]* → cyclo[CCCH2CH2CCHCH2CH2]* + H*", "rev-vdW-DF2": [-0.88, 0.03, 13.0, 13.1, 13.1], "r²SCAN+rVV10": [-1.05, 0.0, 13.0, 13.1, 13.1], "optB88-vdW": [-0.81, 0.1, 12.6, 12.7, 12.7], "RPBE": [-0.87, 0.04, 13.0, 13.1, 13.1], "bonds_at_the_saddle": "C–H 1.32 Å", "log10_prefactor": 13.3}, {"step": "cyclo[CCCH2CH2CCHCH2CH2]* → cyclo[CCCH2CH2CHCCH2CH]* + H*", "rev-vdW-DF2": [-0.27, 0.73, 6.5, 7.6, 8.5], "r²SCAN+rVV10": [-0.33, 0.73, 6.5, 7.7, 8.5], "optB88-vdW": [-0.19, 0.83, 5.4, 6.8, 7.7], "RPBE": [-0.15, 0.87, 5.1, 6.5, 7.5], "bonds_at_the_saddle": "C–H 1.57 Å", "log10_prefactor": 14.1}, {"step": "Ir(EtCp)* → Ir(cyclo[C(CHCH3)CHCHCHCH])* + H*", "rev-vdW-DF2": [-0.89, 8.2, 9.0, 9.6], "r²SCAN+rVV10": [-1.03, 0.5, 8.6, 9.3, 9.9], "optB88-vdW": [-0.77, 0.65, 7.0, 8.1, 8.8], "RPBE": [-0.71, 0.63, 7.3, 8.2, 8.9], "bonds_at_the_saddle": "C–H 1.40 Å", "log10_prefactor": 13.7}, {"step": "cyclo[CCCH2CH2CHCCH2CH]* → CCH2CH2CHCCH2CHC*", "rev-vdW-DF2": [-0.14, 0.92, 3.9, 5.6, 6.7], "r²SCAN+rVV10": [-0.28, 0.89, 4.2, 5.8, 6.9], "optB88-vdW": [-0.09, 0.93, 3.8, 5.4, 6.6], "RPBE": [-0.01, 0.87, 4.4, 6.0, 7.1], "bonds_at_the_saddle": "C–C 1.93 Å", "log10_prefactor": 13.6}, {"step": "Ir(cyclo[C(CHCH3)CHCHCHCH])* → Ir* + cyclo[C(CHCH3)CHCHCHCH]*", "rev-vdW-DF2": [0.41, 0.97, 2.6, 4.4, 5.7], "r²SCAN+rVV10": [0.42, 1.04, 1.8, 3.8, 5.1], "optB88-vdW": [0.36, 0.93, 3.0, 4.7, 5.9], "RPBE": [0.52, 1.21, 0.1, 2.3, 3.9], "bonds_at_the_saddle": "Ir–C 2.73 Å", "log10_prefactor": 12.9}, {"step": "CCH2CH2CHCCH2CHC* → CCH2CH2CCCH2CHC* + H*", "rev-vdW-DF2": [-0.63, 0.95, 4.4, 5.9, 7.0], "r²SCAN+rVV10": [-0.73, 0.95, 4.4, 5.9, 7.0], "optB88-vdW": [-0.57, 1.18, 2.0, 4.0, 5.3], "RPBE": [-0.8, 1.49, -1.3, 1.2, 2.9], "bonds_at_the_saddle": "C–H 1.43 Å", "log10_prefactor": 14.3}, {"step": "CCH2CH2CCCH2CHC* → CCH2CH2C* + CCH2CHC*", "rev-vdW-DF2": [-0.3, 1.37, -1.0, 1.4, 3.2], "r²SCAN+rVV10": [-0.43, 1.38, -1.2, 1.3, 3.0], "optB88-vdW": [-0.28, 1.46, -2.0, 0.6, 2.4], "RPBE": [0.0, 1.69, -4.4, -1.4, 0.7], "bonds_at_the_saddle": "C–C 1.83 Å", "log10_prefactor": 13.4}, {"step": "cyclo[C(CHCH3)CHCHCHCH]* → cyclo[C(CHCH2)CHCHCHCH]* + H*", "rev-vdW-DF2": [-0.57, 0.38, 9.4, 9.9, 10.3], "r²SCAN+rVV10": [-0.68, 0.36, 9.7, 10.2, 10.5], "optB88-vdW": [-0.46, 0.52, 8.0, 8.7, 9.3], "RPBE": [-0.53, 0.51, 8.1, 8.8, 9.3], "bonds_at_the_saddle": "C–H 1.44 Å", "log10_prefactor": 13.3}, {"step": "cyclo[C(CHCH2)CHCHCHCH]* → cyclo[C(CHCH)CHCHCHCH]* + H*", "rev-vdW-DF2": [0.08, 0.68, 7.0, 8.0, 8.8], "r²SCAN+rVV10": [-0.02, 0.65, 7.3, 8.3, 9.0], "optB88-vdW": [0.19, 0.8, 5.8, 7.0, 7.9], "RPBE": [0.3, 0.87, 5.0, 6.4, 7.4], "bonds_at_the_saddle": "C–H 1.50 Å", "log10_prefactor": 14.0}, {"step": "cyclo[C(CHCH)CHCHCHCH]* → cyclo[C(CHCH)CCHCHCH]* + H*", "rev-vdW-DF2": [-0.27, 0.8, 6.3, 7.5, 8.4], "r²SCAN+rVV10": [-0.46, 0.73, 7.0, 8.1, 8.9], "optB88-vdW": [-0.11, 0.95, 4.7, 6.2, 7.3], "RPBE": [0.15, 1.2, 2.0, 4.0, 5.4], "bonds_at_the_saddle": "C–H 1.47 Å", "log10_prefactor": 14.6}, {"step": "cyclo[C(CHCH)CCHCHCH]* → cyclo[C(CCH)CCHCHCH]* + H*", "rev-vdW-DF2": [-0.34, 0.65, 7.4, 8.4, 9.2], "r²SCAN+rVV10": [-0.49, 0.59, 8.1, 9.0, 9.7], "optB88-vdW": [-0.25, 0.75, 6.4, 7.7, 8.5], "RPBE": [-0.3, 0.71, 6.8, 8.0, 8.8], "bonds_at_the_saddle": "C–H 1.48 Å", "log10_prefactor": 14.2}, {"step": "cyclo[C(CCH)CCHCHCH]* → cyclo[C(CCH)CCCHCH]* + H*", "rev-vdW-DF2": [0.48, 1.27, 1.8, 4.0, 5.5], "r²SCAN+rVV10": [0.63, 1.48, -0.4, 2.2, 4.0], "optB88-vdW": [0.35, 1.17, 2.9, 4.9, 6.3], "RPBE": [-0.04, 0.86, 6.2, 7.6, 8.6], "bonds_at_the_saddle": "C–H 1.50 Å", "log10_prefactor": 15.2}, {"step": "cyclo[C(CCH)CCCHCH]* → CHCC(C)CHCHC*", "rev-vdW-DF2": [-0.39, 0.9, 3.5, 5.2, 6.4], "r²SCAN+rVV10": [-0.42, 0.91, 3.4, 5.1, 6.3], "optB88-vdW": [-0.42, 0.88, 3.8, 5.4, 6.5], "RPBE": [-0.4, 0.91, 3.4, 5.1, 6.3], "bonds_at_the_saddle": "C–C 1.90 Å", "log10_prefactor": 13.1}, {"step": "CHCC(C)CHCHC* → CCHCHC(C)CC* + H*", "rev-vdW-DF2": [0.03, 0.92, 5.0, 6.5, 7.6], "r²SCAN+rVV10": [-0.1, 0.86, 5.6, 7.0, 8.0], "optB88-vdW": [0.07, 0.97, 4.5, 6.1, 7.2], "RPBE": [0.11, 0.99, 4.2, 5.9, 7.1], "bonds_at_the_saddle": "C–H 1.44 Å", "log10_prefactor": 14.6}, {"step": "CCHCHC(C)CC* → CCHCHC(C)C* + C*", "rev-vdW-DF2": [-0.23, 1.8, -5.8, -2.5, -0.2], "r²SCAN+rVV10": [-0.4, 1.82, -6.0, -2.7, -0.3], "optB88-vdW": [-0.15, 1.9, -6.9, -3.4, -1.0], "RPBE": [-0.19, 1.89, -6.8, -3.3, -0.9], "bonds_at_the_saddle": "C–C 2.02 Å", "log10_prefactor": 13.3}, {"step": "CCH2CH2C* → CCH2CHC* + H*", "rev-vdW-DF2": [-0.06, 0.94, 4.4, 6.0, 7.0], "r²SCAN+rVV10": [-0.15, 0.89, 4.9, 6.4, 7.4], "optB88-vdW": [0.01, 1.06, 3.1, 4.9, 6.1], "RPBE": [-0.04, 1.08, 2.9, 4.7, 6.0], "bonds_at_the_saddle": "C–H 1.42 Å", "log10_prefactor": 14.2}, {"step": "CCH2CHC* → CCHCHC* + H*", "times": "2", "rev-vdW-DF2": [-0.28, 0.95, 4.3, 5.8, 6.9], "r²SCAN+rVV10": [-0.36, 0.94, 4.4, 5.9, 7.0], "optB88-vdW": [-0.15, 1.11, 2.6, 4.4, 5.7], "RPBE": [-0.19, 1.2, 1.7, 3.6, 5.0], "bonds_at_the_saddle": "C–H 1.52 Å", "log10_prefactor": 14.2}, {"step": "CCHCHC* → CHCHC* + C*", "rev-vdW-DF2": [-0.35, 1.17, 1.0, 3.1, 4.6], "r²SCAN+rVV10": [-0.51, 1.11, 1.6, 3.6, 5.0], "optB88-vdW": [-0.35, 1.21, 0.6, 2.8, 4.3], "RPBE": [-0.3, 1.25, 0.2, 2.4, 4.0], "bonds_at_the_saddle": "C–C 1.73 Å", "log10_prefactor": 13.4}, {"step": "CCHCHC* + C* → CCHCHCC*", "rev-vdW-DF2": [0.04, 1.32, -0.5, 1.9, 3.7], "r²SCAN+rVV10": [0.12, 1.47, -2.1, 0.6, 2.5], "optB88-vdW": [0.05, 1.19, 0.8, 3.0, 4.6], "RPBE": [0.05, 1.17, 1.1, 3.3, 4.8], "bonds_at_the_saddle": "C–C 2.39 Å", "log10_prefactor": 13.5}, {"step": "CCHCHCC* + C* → CCHCHC(C)C*", "rev-vdW-DF2": [0.13, 1.7, -4.2, -1.0, 1.3], "r²SCAN+rVV10": [0.33, 1.86, -5.8, -2.3, 0.1], "optB88-vdW": [-0.01, 1.5, -2.0, 0.8, 2.8], "RPBE": [0.02, 1.52, -2.2, 0.7, 2.7], "bonds_at_the_saddle": "C–C 2.27 Å", "log10_prefactor": 14.0}, {"step": "2 H* → H2*, with no saddle by assumption", "times": "15/2", "note": "Many starts of H2* fell apart as they relaxed on the learned potential PET-MAD, so the simulation lets it split and rejoin with no saddle, beside any path that has one. DFT didn't test that.", "reaction_energy_eV": {"rev-vdW-DF2": 1.48, "r²SCAN+rVV10": 1.76, "optB88-vdW": 1.35, "RPBE": 1.31}}, {"step": "H2* → H2(g)", "times": "15/2", "rev-vdW-DF2": [0.06, 0.06, 11.6, 11.6, 11.5], "r²SCAN+rVV10": [0.07, 0.07, 11.5, 11.5, 11.4], "optB88-vdW": [0.07, 0.07, 11.4, 11.4, 11.4], "RPBE": [-0.02, 0.0, 12.4, 12.2, 12.1], "log10_prefactor": 12.1}, {"step": "Ir* → Ir(s)", "reaction_energy_eV": {"rev-vdW-DF2": -0.52, "r²SCAN+rVV10": -0.51, "optB88-vdW": -0.49, "RPBE": -0.47}}]}, {"dose": "NH3", "sum": "2 CCHCHC(C)C* + CHCHC* + 15 NH3(g) → 15 HCN(g) + 18 H2(g)", "steps": [{"step": "CCHCHC(C)C* → CCHCHCC* + C*", "times": "2", "rev-vdW-DF2": [-0.13, 1.57, -2.7, 0.1, 2.2], "r²SCAN+rVV10": [-0.33, 1.54, -2.4, 0.5, 2.4], "optB88-vdW": [0.01, 1.52, -2.2, 0.6, 2.6], "RPBE": [-0.02, 1.5, -2.0, 0.8, 2.7], "bonds_at_the_saddle": "C–C 2.27 Å", "log10_prefactor": 14.0}, {"step": "CCHCHCC* → CCHCHC* + C*", "times": "2", "rev-vdW-DF2": [-0.04, 1.28, 0.4, 2.7, 4.4], "r²SCAN+rVV10": [-0.12, 1.35, -0.3, 2.1, 3.8], "optB88-vdW": [-0.05, 1.14, 1.9, 4.0, 5.4], "RPBE": [-0.05, 1.12, 2.1, 4.1, 5.5], "bonds_at_the_saddle": "C–C 2.39 Å", "log10_prefactor": 14.0}, {"step": "CCHCHC* → CHCHC* + C*", "times": "2", "values": "as above"}, {"step": "CHCHC* → CHC* + CH*", "times": "3", "rev-vdW-DF2": [-0.16, 1.4, -1.1, 1.4, 3.2], "r²SCAN+rVV10": [-0.22, 1.37, -0.8, 1.6, 3.4], "optB88-vdW": [-0.1, 1.43, -1.5, 1.1, 2.9], "RPBE": [-0.15, 1.45, -1.6, 1.0, 2.8], "bonds_at_the_saddle": "C–C 2.07 Å", "log10_prefactor": 13.7}, {"step": "NH3(g) → NH3*", "times": "15", "rev-vdW-DF2": [-1.46, 0.0, 5.3, 5.2, 5.2], "r²SCAN+rVV10": [-1.63, 0.0, 5.3, 5.2, 5.2], "optB88-vdW": [-1.43, 0.0, 5.3, 5.2, 5.2], "RPBE": [-0.95, 0.0, 5.3, 5.2, 5.2]}, {"step": "CHC* → CH* + C*", "times": "3", "rev-vdW-DF2": [0.23, 1.35, -0.8, 1.7, 3.4], "r²SCAN+rVV10": [0.16, 1.33, -0.7, 1.8, 3.5], "optB88-vdW": [0.19, 1.31, -0.4, 1.9, 3.6], "RPBE": [0.15, 1.32, -0.5, 1.9, 3.6], "bonds_at_the_saddle": "C–C 2.28 Å", "log10_prefactor": 13.5}, {"step": "NH3* → NH2* + H*", "times": "15", "rev-vdW-DF2": [-0.61, 0.92, 4.3, 5.8, 6.8], "r²SCAN+rVV10": [-0.71, 0.9, 4.5, 5.9, 6.9], "optB88-vdW": [-0.57, 0.96, 3.8, 5.3, 6.4], "RPBE": [-0.53, 0.99, 3.5, 5.1, 6.2], "bonds_at_the_saddle": "N–H 1.37 Å", "log10_prefactor": 13.8}, {"step": "NH2* → NH* + H*", "times": "15", "rev-vdW-DF2": [0.11, 1.38, 0.6, 2.8, 4.4], "r²SCAN+rVV10": [0.07, 1.41, 0.3, 2.5, 4.1], "optB88-vdW": [0.14, 1.44, -0.1, 2.2, 3.9], "RPBE": [0.14, 1.51, -0.8, 1.6, 3.4], "bonds_at_the_saddle": "N–H 1.48 Å", "log10_prefactor": 14.9}, {"step": "CH* → C* + H*", "times": "6", "rev-vdW-DF2": [0.05, 0.94, 4.4, 6.0, 7.1], "r²SCAN+rVV10": [-0.08, 0.89, 4.9, 6.4, 7.4], "optB88-vdW": [0.09, 0.99, 3.9, 5.5, 6.7], "RPBE": [0.12, 0.99, 3.9, 5.5, 6.7], "bonds_at_the_saddle": "C–H 1.51 Å", "log10_prefactor": 14.2}, {"step": "NH* → H* + N*", "times": "15", "rev-vdW-DF2": [-0.14, 1.17, 2.2, 4.1, 5.4], "r²SCAN+rVV10": [-0.24, 1.15, 2.4, 4.2, 5.5], "optB88-vdW": [-0.11, 1.23, 1.5, 3.5, 4.9], "RPBE": [-0.13, 1.27, 1.0, 3.1, 4.6], "bonds_at_the_saddle": "N–H 1.41 Å", "log10_prefactor": 14.3}, {"step": "C* + N* → CN*", "times": "15", "rev-vdW-DF2": [0.1, 1.28, -0.5, 1.8, 3.5], "r²SCAN+rVV10": [0.18, 1.38, -1.7, 0.9, 2.7], "optB88-vdW": [0.16, 1.32, -1.0, 1.5, 3.2], "RPBE": [0.27, 1.41, -1.9, 0.7, 2.5], "bonds_at_the_saddle": "C–N 2.09 Å", "log10_prefactor": 13.1}, {"step": "CN* + H* → HCN*", "times": "15", "rev-vdW-DF2": [0.4, 0.92, 3.3, 5.0, 6.3], "r²SCAN+rVV10": [0.98, 2.7, 4.5, 5.8], "optB88-vdW": [0.24, 0.92, 3.3, 5.0, 6.2], "RPBE": [0.12, 0.92, 3.3, 5.0, 6.2], "bonds_at_the_saddle": "C–H 1.49 Å", "log10_prefactor": 13.1}, {"step": "HCN* → HCN(g)", "times": "15", "rev-vdW-DF2": [2.01, 2.01, -4.5, -0.9, 1.6], "r²SCAN+rVV10": [2.27, 2.27, -7.3, -3.2, -0.4], "optB88-vdW": [1.92, 1.92, -3.6, -0.1, 2.3], "RPBE": [1.42, 1.42, 1.8, 4.3, 6.0], "log10_prefactor": 16.7}, {"step": "2 H* → H2*, with no saddle by assumption", "times": "18", "values": "as above"}, {"step": "H2* → H2(g)", "times": "18", "values": "as above"}]}]}, "competing_reactions": {"fastest_steps_of_each_reactant_and_ligand": {"Ir(EtCp)(cod)*": [{"step": "Ir(EtCp)(cod)* → Ir(cyclo[CCH2CH2CHCHCH2CH2CH])(EtCp)* + H*", "values": "as above"}, {"step": "Ir(EtCp)(cod)* → Ir(cod)* + (EtCp)*", "rev-vdW-DF2": [-1.68, 8.0, 9.0, 9.7], "r²SCAN+rVV10": [-1.7, 0.57, 7.7, 8.8, 9.5], "optB88-vdW": [-1.76, 0.53, 8.2, 9.2, 9.9], "RPBE": [-2.57, 0.15, 12.2, 12.5, 12.7], "bonds_at_the_saddle": "Ir–C 2.62 Å", "log10_prefactor": 13.8}, {"step": "Ir(EtCp)(cod)* → Ir(EtCp)* + cod*", "note": "Its top is the highest of several saddles.", "rev-vdW-DF2": [-1.56, 6.6, 8.0, 8.9], "r²SCAN+rVV10": [-1.68, 0.86, 5.5, 7.0, 8.1], "optB88-vdW": [-1.65, 0.6, 8.3, 9.3, 10.1], "RPBE": [-2.35, 0.32, 11.2, 11.8, 12.2], "bonds_at_the_saddle": "Ir–C 3.51 Å", "log10_prefactor": 14.6}, {"step": "Ir(EtCp)(cod)* → Ir(EtCp)(cod)(g)", "rev-vdW-DF2": [4.35, 4.35, -26.5, -18.3, -12.5], "r²SCAN+rVV10": [5.14, 5.14, -34.9, -25.3, -18.5], "optB88-vdW": [4.16, 4.16, -24.4, -16.6, -11.1], "RPBE": [0.61, 0.61, 13.0, 13.1, 13.1], "log10_prefactor": 20.0}], "NH3*": [{"step": "NH3* → NH2* + H*", "values": "as above"}, {"step": "NH3* + NH* → 2 NH2*", "rev-vdW-DF2": [-0.72, 0.8, 4.1, 5.4, 6.2], "r²SCAN+rVV10": [-0.78, 0.85, 3.6, 4.9, 5.9], "optB88-vdW": [-0.71, 0.8, 4.1, 5.3, 6.2], "RPBE": [-0.67, 0.92, 2.8, 4.3, 5.4], "bonds_at_the_saddle": "N–H 1.24 Å, H–N 1.38 Å", "log10_prefactor": 12.4}, {"step": "NH3* → NH3(g)", "rev-vdW-DF2": [1.46, 1.46, 1.0, 3.4, 5.1], "r²SCAN+rVV10": [1.63, 1.63, -0.8, 2.0, 3.9], "optB88-vdW": [1.43, 1.43, 1.3, 3.7, 5.4], "RPBE": [0.95, 0.95, 6.4, 7.9, 9.0], "log10_prefactor": 16.3}], "(EtCp)*": [{"step": "(EtCp)* → cyclo[C(CHCH3)CHCHCHCH]* + H*", "rev-vdW-DF2": [-0.53, 0.4, 9.7, 10.3, 10.7], "r²SCAN+rVV10": [-0.69, 0.42, 9.6, 10.1, 10.5], "optB88-vdW": [-0.46, 0.37, 10.1, 10.6, 10.9], "RPBE": [-0.24, 0.46, 9.1, 9.8, 10.2], "bonds_at_the_saddle": "C–H 1.72 Å", "log10_prefactor": 13.8}], "cod*": [{"step": "cod* → cyclo[CCH2CH2CHCHCH2CH2CH]* + H*", "rev-vdW-DF2": [-0.42, 0.41, 9.7, 10.2, 10.5], "r²SCAN+rVV10": [-0.59, 0.38, 10.0, 10.5, 10.8], "optB88-vdW": [-0.26, 0.58, 7.8, 8.7, 9.2], "RPBE": [-0.3, 0.65, 7.2, 8.1, 8.8], "bonds_at_the_saddle": "C–H 1.49 Å", "log10_prefactor": 13.8}, {"step": "cod* → cod(g)", "rev-vdW-DF2": [3.26, 3.26, -15.5, -9.5, -5.4], "r²SCAN+rVV10": [3.78, 3.78, -21.0, -14.1, -9.3], "optB88-vdW": [3.17, 3.17, -14.5, -8.7, -4.7], "RPBE": [1.5, 1.5, 3.3, 5.9, 7.8], "log10_prefactor": 19.1}]}, "the_precursor_alone": {"about": "One dose and purge of the precursor on the clean face at 400 °C, in rev-vdW-DF2's simulation.", "gases_given_off_less_taken_up_per_nm2": {"H2(g)": 11, "Ir(EtCp)(cod)(g)": -1.4, "cyclo[C(CHCH3)CHCHCHCH](g)": 0.064}, "left_on_each_nm2": {"CCHCHC(C)C*": 2.7, "C2*": 0.46, "CCHCHC(C)CC*": 0.39, "CHCHC*": 0.18}, "one_of_its_routes": "Ir(EtCp)(cod)(g) → Ir(s) + 2 CCHCHC(C)C* + CHCHC* + 15/2 H2(g)", "steps": [{"step": "Ir(EtCp)(cod)(g) → Ir(EtCp)(cod)*", "values": "as above"}, {"step": "Ir(EtCp)(cod)* → Ir(cyclo[CCH2CH2CHCHCH2CH2CH])(EtCp)* + H*", "values": "as above"}, {"step": "Ir(cyclo[CCH2CH2CHCHCH2CH2CH])(EtCp)* → Ir(EtCp)* + cyclo[CCH2CH2CHCHCH2CH2CH]*", "values": "as above"}, {"step": "cyclo[CCH2CH2CHCHCH2CH2CH]* → cyclo[CCH2CH2CCHCH2CH2CH]* + H*", "values": "as above"}, {"step": "cyclo[CCH2CH2CCHCH2CH2CH]* → cyclo[CCCH2CH2CCHCH2CH2]* + H*", "values": "as above"}, {"step": "cyclo[CCCH2CH2CCHCH2CH2]* → cyclo[CCCH2CH2CHCCH2CH]* + H*", "values": "as above"}, {"step": "Ir(EtCp)* → Ir(cyclo[C(CHCH3)CHCHCHCH])* + H*", "values": "as above"}, {"step": "cyclo[CCCH2CH2CHCCH2CH]* → CCH2CH2CHCCH2CHC*", "values": "as above"}, {"step": "Ir(cyclo[C(CHCH3)CHCHCHCH])* → Ir* + cyclo[C(CHCH3)CHCHCHCH]*", "values": "as above"}, {"step": "CCH2CH2CHCCH2CHC* → CCH2CH2CCCH2CHC* + H*", "values": "as above"}, {"step": "CCH2CH2CCCH2CHC* → CCH2CH2C* + CCH2CHC*", "values": "as above"}, {"step": "cyclo[C(CHCH3)CHCHCHCH]* → cyclo[C(CHCH2)CHCHCHCH]* + H*", "values": "as above"}, {"step": "cyclo[C(CHCH2)CHCHCHCH]* → cyclo[C(CHCH)CHCHCHCH]* + H*", "values": "as above"}, {"step": "cyclo[C(CHCH)CHCHCHCH]* → cyclo[C(CHCH)CCHCHCH]* + H*", "values": "as above"}, {"step": "cyclo[C(CHCH)CCHCHCH]* → cyclo[C(CCH)CCHCHCH]* + H*", "values": "as above"}, {"step": "cyclo[C(CCH)CCHCHCH]* → cyclo[C(CCH)CCCHCH]* + H*", "values": "as above"}, {"step": "cyclo[C(CCH)CCCHCH]* → CHCC(C)CHCHC*", "values": "as above"}, {"step": "CHCC(C)CHCHC* → CCHCHC(C)CC* + H*", "values": "as above"}, {"step": "CCHCHC(C)CC* → CCHCHC(C)C* + C*", "values": "as above"}, {"step": "CCH2CH2C* → CCH2CHC* + H*", "values": "as above"}, {"step": "CCH2CHC* → CCHCHC* + H*", "times": "2", "values": "as above"}, {"step": "CCHCHC* → CHCHC* + C*", "values": "as above"}, {"step": "CCHCHC* + C* → CCHCHCC*", "values": "as above"}, {"step": "CCHCHCC* + C* → CCHCHC(C)C*", "values": "as above"}, {"step": "2 H* → H2*, with no saddle by assumption", "times": "15/2", "values": "as above"}, {"step": "H2* → H2(g)", "times": "15/2", "values": "as above"}, {"step": "Ir* → Ir(s)", "values": "as above"}]}, "by_thermodynamics": {"about": "Each reactant's most favourable overall reaction by itself or with the film, whatever its rate, among the calculated solids and this network's gases, by rev-vdW-DF2's free energy at 300 °C.", "Ir(EtCp)(cod)": {"reaction": "Ir(EtCp)(cod)(g) → Ir(s) + 39/4 C(s) + 21/4 CH4(g)", "electronic energy, and free energy at 200, 300 and 400 °C with each gas at 1 bar, in eV": {"rev-vdW-DF2": [-5.79, -8.85, -9.42, -9.96], "r²SCAN+rVV10": [-5.97, -9.03, -9.59, -10.14], "optB88-vdW": [-5.98, -9.04, -9.61, -10.15], "RPBE": [-5.19, -8.25, -8.82, -9.37]}, "agreement": "The functionals agree on the sign at 300 °C, where they differ by up to 0.79 eV, or 8% of its mean size."}, "NH3": {"reaction": "NH3(g) → 3/2 H2(g) + 1/2 N2(g)", "electronic energy, and free energy at 200, 300 and 400 °C with each gas at 1 bar, in eV": {"rev-vdW-DF2": [0.84, -0.01, -0.12, -0.24], "r²SCAN+rVV10": [0.99, 0.14, 0.03, -0.09], "optB88-vdW": [0.77, -0.08, -0.19, -0.31], "RPBE": [0.8, -0.05, -0.16, -0.28]}, "agreement": "The functionals disagree on the sign at 300 °C, where they differ by up to 0.22 eV, or 176% of its mean size."}}, "decomposition_in_the_gas": {"method": "Single points in Gaussian bases in our DFT code, on PBE0-D3(BJ) structures, for the single steps that a search with the learned potential OrbMol-v2 found likeliest. Saddles have transition-state theory's rates, and bonds that break without one a ceiling, from rejoining at every collision. The rates are for 10 Pa of the vapour in 100 Pa of N2, and are forward ones alone, so less is lost where the products rejoin. Surfaces, chains and routes of several steps aren't counted, and can be far faster. Against 5 measured rates of silanes' and aluminium alkyls' eliminations at high pressure, the rates were off by a mean factor of 18.1 in ωB97M-V, 19.8 in PBE0-D3(BJ) and 86.0 in r²SCAN-D4. As free-energy barriers, in ωB97M-V, 8 differences between them of over 0.2 eV (0.68 on average) were 29% off, and 100% had the right sign. So ωB97M-V missed our pass mark (tenfold, with differences under 50% off and 85% right in sign). No transition metal's rate was checked, nor the slowing at low pressure. These rates aren't in the simulation.", "Ir(EtCp)(cod)": {"fastest_at_400_°C": "Ir(EtCp)(cod) → Ir(cyclo[C(CH2)CHCHCHCH])(cod) + CH3", "doubts": ["A cyclic diene can pass its hydrogens to the metal and on to another ligand, or lose them as H2, in several steps, which the total lacks."], "log10 of a ceiling on the calculated channels' forward rate per second at 200, 300 and 400 °C": {"ωB97M-V": [-18.6, -12.0, -7.3], "PBE0-D3(BJ)": [-16.9, -10.6, -6.1], "r²SCAN-D4": [-13.4, -7.7, -3.7], "ωB97M(2)": [-18.9, -12.2, -7.5]}}, "NH3": {"fastest_at_400_°C": "NH3 → NH2 + H", "log10 of a ceiling on the calculated channels' forward rate per second at 200, 300 and 400 °C": {"ωB97M-V": [-38.2, -29.6, -23.6], "PBE0-D3(BJ)": [-36.8, -28.6, -22.7], "r²SCAN-D4": [-36.3, -28.1, -22.3], "ωB97M(2)": [-38.4, -29.8, -23.8], "CCSD(T)": [-37.9, -29.4, -23.5]}}}}, "simulated_growth": {"about": "Simulated every 25 °C. Growth is the metal's atoms a nm² in the last cycle, and counts from 0.15. It's unlimited, as in chemical vapour deposition, if it's over 30 or if a dose of the precursor by itself still deposits over a quarter as much after 200 to 1,900 s of it, on the shared steps, which lack any traps or routes that this cycle's add. That deposit may then still be changing, by tenfold or more. What one reactant deposits otherwise is named at about that share, and etching is a net loss of the metal. Such rates assume an endless supply of gas. Self-limited growth needn't be saturated, since the cycle may clear the residues that stop a reactant by itself. A window is where growth is self-limited, the metal's share of the deposit is within 9 at.% of the film's, the precursor doesn't go on depositing with its residues, and no foreign solid is named. One is named only if it's favoured at the end of every dose (in unlimited growth, of the precursor's), among the elements and the incomplete set of compounds, nearly all binary, that were calculated. The face also has to hold over one atom a nm² of each of its foreign elements, even if only in whole ligands, so a solid may be favoured within a window too. Of several, the one that gains most for each of its atoms is named, though another may be more stable. Where the cycles swing, and no solid passes that test in all of them, one that passes it in over half of them is named. All four functionals put every checked deposition from a halide, a carbonyl or RuO4 too far uphill, by about half of its enthalpy's mean size, so a lack of growth, or etching, may be false even where they agree.", "doubt": "In the model all sites are alike, and each fragment and top has the best place that was found, so on this face every site can act as the step's edge, and the terraces have no paths of their own. As the precursor lands, a ligand already lets go of much of its hold on the metal, so its binding includes that, and its first barriers aren't those of the whole molecule. Whether a search finds such a form is partly chance, and can make similar precursors' binding differ by over 2 eV. The precursor's carbon has no sink in the model's main runs, so any that stays shuts the face, and limits the growth by assumption. A lack of deposition by the precursor alone, or a window's upper end, is therefore no sign that it's stable. In the other limit, if its carbon can also become graphite with no barrier, which may be too easy, the precursor alone first goes on depositing at 375 °C in rev-vdW-DF2. Only bare C atoms and chains become graphite, so any other fragments can jam the face, and delay that by over 100 K. At 350 °C in r²SCAN+rVV10; 375 to 400 °C in optB88-vdW the cycles don't settle, but swing, and their mean is given. Such swings need the model's uniform layer, and may not be real.", "rev-vdW-DF2": {"outcomes": {"50 to 300 °C": "no growth of Ir, with solid C favoured", "325 to 650 °C": "self-limited growth"}, "°C": [100, 150, 200, 250, 300, 350, 400], "Ir in a cycle": [0, 0, 0, 0, 0, 1.1, 1.3], "Ir from the precursor alone, with no sink for its carbon": [0, 0, 0, 0, 0, 0, 0], "Ir from the precursor alone, if its residues can form solids, and its carbon graphite, with no barrier": [0, 0, 0, 0, 0, 0, 1.5], "C left in broken ligands by its first dose": [21, 22, 22, 21, 21, 20, 20], "at_300_°C_where_the_cycles_give_no_growth": {"left_on_each_nm2": {"CHCHC*": 3.2, "N*": 1.9, "CCHCHC(C)C*": 1.2, "CHCCCHCHC*": 0.4}, "most_limiting_step": "None was confirmed. Making Ir(EtCp)(cod)* → Ir(cod)* + (EtCp)* ten times faster both ways raises the growth a few cycles later from 8.9e-05 to 0.00015, the most of 47 tried that pile up no residue, but that gain fades. Over the last 20 of 200 more cycles the mean growth is 7.5e-05 with that haste, and 8.6e-05 without. No other step was followed so long."}}, "r²SCAN+rVV10": {"outcomes": {"50 to 325 °C": "no growth of Ir, with solid C favoured", "350 °C": "self-limited growth, with solid C favoured", "375 to 650 °C": "self-limited growth"}, "°C": [100, 150, 200, 250, 300, 350, 400], "Ir in a cycle": [0, 0, 0, 0, 0, 0.25, 1.1], "Ir from the precursor alone, with no sink for its carbon": [0, 0, 0, 0, 0, 0, 0], "Ir from the precursor alone, if its residues can form solids, and its carbon graphite, with no barrier": [0, 0, 0, 0, 0, 0, 1.2], "where_the_layer_swings_from_cycle_to_cycle_so_that_the_last_ones'_mean_is_given": "350 °C", "C left in broken ligands by its first dose": [20, 22, 22, 21, 21, 21, 20], "at_325_°C_where_the_cycles_give_no_growth": {"left_on_each_nm2": {"CHCHC*": 2.2, "N*": 2.0, "H*": 1.7, "CCHCHC(C)C*": 1.7}}}, "optB88-vdW": {"outcomes": {"50 to 350 °C": "no growth of Ir, with solid C favoured", "375 to 650 °C": "self-limited growth"}, "°C": [100, 150, 200, 250, 300, 350, 400], "Ir in a cycle": [0, 0, 0, 0, 0, 0, 0.66], "Ir from the precursor alone, with no sink for its carbon": [0, 0, 0, 0, 0, 0, 0], "Ir from the precursor alone, if its residues can form solids, and its carbon graphite, with no barrier": [0, 0, 0, 0, 0, 0, 0.31], "where_the_layer_swings_from_cycle_to_cycle_so_that_the_last_ones'_mean_is_given": "375 to 400 °C", "C left in broken ligands by its first dose": [22, 23, 23, 22, 22, 22, 21], "at_350_°C_where_the_cycles_give_no_growth": {"left_on_each_nm2": {"CHCHC*": 2.4, "CCHCHC(C)C*": 2.0, "N*": 1.7, "CHCCCHCHC*": 0.15}}}, "RPBE": {"outcomes": {"50 to 75 °C": "no growth of Ir", "100 to 275 °C": "no growth of Ir, with solid C favoured", "300 to 350 °C": "no growth of Ir", "375 to 650 °C": "self-limited growth"}, "°C": [100, 150, 200, 250, 300, 350, 400], "Ir in a cycle": [0.0077, 0, 0, 0.0085, 0.014, 0.12, 0.46], "Ir from the precursor alone, with no sink for its carbon": [0, 0.02, 0, 0.0096, 0.0084, 0.0082, 0.0083], "Ir from the precursor alone, if its residues can form solids, and its carbon graphite, with no barrier": [0, 0.02, 0, 0.007, 0.0082, 0.059, 0.41], "still_changing_in_the_last_cycle": "125 to 150 and 200 °C", "C left in broken ligands by its first dose": [12, 12, 11, 11, 9.4, 7.7, 6.4], "at_350_°C_where_the_cycles_give_no_growth": {"left_on_each_nm2": {"N*": 2.4, "CCHCHC(C)CC*": 0.97, "CN*": 0.096}, "most_limiting_step": "CCHCHC(C)CC* → CCHCHC(C)C* + C*, in the dose and purge of NH3. Its barrier on the bare face is 1.89 eV. Made ten times faster both ways, it raises the growth a few cycles later from 0.12 to 0.52, the most of 48 tried that pile up no residue. Over the last 20 of 200 more cycles the mean growth is 0.52 with that haste, and 0.12 without."}}, "rev-vdW-DF2, if every adsorbate crowds every other": {"50 to 350 °C": "no growth of Ir, with solid C favoured", "375 °C": "self-limited growth, with solid C favoured", "400 to 650 °C": "self-limited growth"}}, "one_simulated_cycle": {"about": "Cycle 5 of rev-vdW-DF2's simulation at 375 °C, on each nm². Only the largest amounts are given.", "doses": [{"dose": "Ir(EtCp)(cod)", "gases_given_off_less_taken_up": {"H2(g)": 8.5, "Ir(EtCp)(cod)(g)": -1.2, "N2(g)": 0.12, "HCN(g)": 0.066}, "left_after_its_purge": {"CCHCHC(C)C*": 1.6, "CHCHC*": 1.5, "N*": 0.96, "CCHCHC(C)CC*": 0.7, "C2*": 0.18, "CCHCHCC*": 0.083}}, {"dose": "NH3", "gases_given_off_less_taken_up": {"H2(g)": 120000, "NH3(g)": -78000, "N2(g)": 39000, "HCN(g)": 18}, "left_after_its_purge": {"N*": 1.2, "C*": 0.63, "CN*": 0.068}}]}, "simulated_window_up_to_400_°C": {"rev-vdW-DF2": "325 to 400 °C", "r²SCAN+rVV10": "375 to 400 °C", "optB88-vdW": "375 to 400 °C", "RPBE": "375 to 400 °C", "agreement": "All have one, and share 375 to 400 °C.", "rev-vdW-DF2, if every adsorbate crowds every other": "400 °C", "what the precursor's own deposition leaves of each window if its carbon can also become graphite with no barrier": {"rev-vdW-DF2": "325 to 350 °C", "r²SCAN+rVV10": "375 °C", "optB88-vdW": "375 °C", "RPBE": "375 °C"}, "caveat": "Within rev-vdW-DF2's window, a long dose of the precursor by itself favours solid C. It might go on decomposing on that solid, which the model can't show, so a real window may end far lower.", "solids_within_a_cycle": "At 375 °C rev-vdW-DF2 favours solid C after Ir(EtCp)(cod), by 0.73 eV an atom. The model keeps such atoms on top, for another dose to remove, so a real film may be less pure, or that solid.", "self-limited growth, without the window's other conditions": {"rev-vdW-DF2": "325 to 400 °C", "r²SCAN+rVV10": "350 to 400 °C", "optB88-vdW": "375 to 400 °C", "RPBE": "375 to 400 °C"}}}